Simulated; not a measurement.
{"formula": "AuAlS2", "space_group": "Cc", "property": "Mössbauer parameters", "of": {"nucleus": "197Au"}, "method": {"name": "r²SCAN", "program": "dft", "known_error": "Those of linear gold(I) were 11 to 38% too small, and those of square-planar gold(III) up to 1.9 mm/s off, most of all where the measured one is near zero."}, "notes": ["Spin–orbit coupling is left out, which can move the gradients at and beside Au. In our tests it moved some heavy elements' by next to nothing, and Bi's in Bi₂Se₃ by over half.", "The remaining notes are on the crystal's structure and ground state.", "The gap in r²SCAN is typically 20 to 30% too narrow, by our tests.", "With spin–orbit coupling a gap in r²SCAN is usually too narrow, so it needn't be nearer the real one than the gap without."], "values": {"sites": {"Au": {"isomer_shift_mm_per_s": null, "quadrupole_splitting_mm_per_s": -4.96, "Vzz_1e21_V_per_m2": -45.7, "asymmetry": 0.37, "Vzz_axis": "towards a neighbouring S"}}}, "structure": {"cell": {"a": 8.573, "b": 8.723, "c": 6.221, "beta": 131.4}, "sites": [["Au", "4a", 0, 0.0078, 0], ["Al", "4a", 0.0993, 0.3806, 0.4809], ["S", "4a", 0.1665, 0.3824, 0.1833], ["S", "4a", 0.265, 0.171, 0.7728]], "relaxed_in": "r²SCAN", "starting_structure": "a calculated one from the Alexandria database"}, "ground_state": {"method": "r²SCAN", "program": "dft", "energy_above_hull_meV_per_atom": 70, "magnetic_order": "none"}, "notes_on_the_results": {"notes": ["The parameters are for atoms at rest. Velocities are for the γ ray of 77.3 keV. The splitting has the sign of eQVzz, for the ground level's tabulated quadrupole moment Q of +547 mb (Stone, IAEA, INDC(NDS)-0833, 2021).", "At Au the isomer shift comes out as +1.30 mm/s.", "By Löwdin's projections in the DFT code, Au's d orbitals hold 9.69 electrons, and dxy + dx²−y² − (dxz + dyz)/2 − dz² is +0.20, with z along the axis of Vzz. These counts move charge from anions to cations, so they compare only between sites with like neighbours, and to about 0.03 electron. A positive imbalance makes Vzz more positive, but uneven p orbitals, which aren't counted, often outweigh it.", "The isomer shift is against a source in Pt, from the density at the nucleus by a straight line that is fitted to the measured shifts of 12 sites. It misses those by nearly a fifth of their range, so the shift isn't given as a value.", "The remaining notes are on the crystal's structure and ground state.", "The crystal lies 70 meV per atom above another structure of this formula, one from OQMD in space group R-3m."]}, "run_times": {"this_property": ["r²SCAN single point with electric field gradients (8 atoms, 6×6×6 k-mesh): 17 s on 4 vCPUs (Intel Xeon).", "r²SCAN single point (8 atoms, 6×6×6 k-mesh): 34 s on 4 vCPUs (Intel Xeon).", "Together these used 3.4 vCPU-minutes."]}}